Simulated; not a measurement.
{"material": "amorphous SiO₂/largely crystalline HfO₂ with an oxide layer of Ta, at 10.9×10¹⁴ cations/cm²", "family": "thinner and thicker dipole layers between amorphous silica and largely crystalline hafnia", "design": {"dopant": "Ta", "codopant": null, "share": 50, "cations": 12}, "added_cations_1e14_per_cm2": {"Ta": 10.88}, "method": "Learned potentials made this structure. NEP89 quenched the two films, and PET-MAD relaxed them, and then, with every mass set to 25 u, melted the middle of the stack at 5000 K, held it at 3200 K for 4.5 ps, cooled it to 1400 K in 9 ps and then to 100 K, and relaxed it. r²SCAN at 500 eV (PAW, Γ point, dipole correction) then relaxed it for up to 12 steps, towards 0.12 eV/Å. Atoms tagged 0 stayed where the potentials put them, and those tagged 2 moved as one body. The undoped stacks' and crystalline oxides' values were calculated beforehand in the DFT code, with the same PAW files. A threshold shift is the vacuum step of a blank, which is the same stack with a layer of HfO₂, less this stack's. The blank's layer has as many cations as this one. What HSE06 adds to the blank is taken from a blank with eight. No cell was tested for whether bonds still join the silica to the hafnia.", "check_against_measurements": "At this dose the method failed its check. With La, Al and Y, mean shifts from the blank were 0.37 V off, where predicting no shift gives 0.29, though the three came out in the measured order. From the stack with no layer, which wasn't the check's zero, they were 0.20 V off. The measured values were interpolated or scaled from other doses, and the other elements and quantities are unchecked at this one. Measured with Ta alone, in other stacks: about +0.1 V from a cap of unknown dose (Sato et al., VLSI Symposium 2008).", "limits": "There is no silicon channel, gate metal or fixed charge, and the layer was put at the interface by hand. The potentials have no explicit long-range electrostatics. PET-MAD's energies favour large dipoles more than r²SCAN's do, so it probably exaggerates differences between layers. The slab's free faces can set its gap. The melt's height is fixed by an assumed volume for each oxide, which the added thickness mostly repeats.", "note": "This is one small glass. Its step scatters from glass to glass by 0.6 to 1.2 V, depending on the layer, so only the mean of many is a prediction. A state's shares are as the DFT code divides it among the atoms, and another division would give other shares.", "zero_of_the_shifts": "The blank only adds HfO₂ to HfO₂, which should shift nothing, yet its vacuum step lies 0.41 ± 0.05 V from that of the stack with no layer, for an unknown cause. So the zero of these shifts is unsure by about that much, and those from the blank were mostly more negative than the measured ones. This layer's mean shift is negative from the blank and positive from the stack with no layer, so the calculation doesn't show which way it moves a threshold.", "threshold_shift_of_all_cells_V": {"mean": -0.365, "standard_error": 0.061, "cells": 128, "mean_from_the_stack_with_no_layer": 0.045}, "r2SCAN": {"vacuum_step_hafnia_less_silica_eV": -0.743, "slab_gap_eV": 3.82, "highest_filled_state_shares": {"O": 0.93, "Si": 0.0, "Hf": 0.05, "Ta": 0.02}, "lowest_empty_state_shares": {"O": 0.35, "Si": 0.0, "Hf": 0.08, "Ta": 0.56}, "threshold_shift_V": -0.782, "largest_force_left_eV_per_angstrom": 0.11, "dopants": {"Ta": {"effective_coordination_number": 5.19, "oxygen_bond_angstrom": 1.947, "share_of_its_oxygens_on_Si": 0.18, "share_of_its_oxygens_on_Hf": 0.6}}, "Si_O_Si_bridges": 44, "oxygens_on_one_Si": 8, "O_O_bonds": 0}, "structure_from_the_learned_potentials": {"cell_angstrom": [10.5, 10.5, 31.0], "elements": "O O Si Si O O O O O Si O O O Si Si Si O O Si O Si O O Si O Si O Si O O O O O O O Si Si O Si O Si Si Si O O O Si Si O Si O O O O Si O O Si O O O O O O Si O O O O O Si O Hf O O O O Hf Hf Hf O O O O O Hf O Hf O Hf O O O O Hf Hf O O Hf O O O Hf Hf Hf O O O O Hf O O Hf O O Hf Hf O O O O O O O O Hf O Hf O O O O Hf O O O Hf Hf O Hf O O Hf O O O O O Ta O Ta O Ta Ta O Ta O O O Ta O Ta O O Ta O Ta Ta O O O Ta O O O O O O O O O O O Ta O O", "tags": "010111000101001111101011001110110110000000100001010000011011101101010011221212221111212121112222121211121222112221121122122111121112122122211212111111111111111111111111111111111111111111", "positions_angstrom": [[4.548, 9.423, 6.136], [9.77, 3.511, 9.22], [1.286, 8.733, 8.745], [0.51, 2.519, 9.579], [6.185, 8.902, 16.687], [3.464, 1.354, 10.672], [8.358, 1.677, 8.306], [8.595, 7.397, 7.6], [8.01, 4.345, 7.411], [4.345, 6.387, 10.159], [7.079, 8.586, 5.646], [0.168, 1.431, 10.728], [4.397, 6.359, 8.523], [4.321, 5.8, 7.026], [5.261, 8.23, 12.192], [2.981, 1.772, 12.187], [8.887, 8.686, 10.005], [9.035, 4.965, 13.438], [10.142, 5.976, 12.909], [0.946, 1.65, 8.288], [9.348, 7.41, 9.016], [2.76, 8.645, 8.057], [5.902, 1.242, 9.52], [5.553, 4.326, 11.681], [8.089, 6.135, 5.42], [7.242, 4.876, 6.067], [6.852, 8.025, 11.77], [4.492, 2.045, 9.644], [8.782, 9.122, 14.953], [6.336, 0.711, 5.164], [4.406, 7.883, 10.823], [3.028, 5.615, 10.75], [6.229, 2.314, 7.204], [6.532, 5.472, 14.524], [2.388, 3.29, 12.261], [0.662, 1.818, 6.677], [0.393, 9.435, 6.07], [3.767, 2.085, 8.138], [6.037, 2.273, 5.606], [2.039, 2.406, 6.102], [8.977, 3.139, 7.875], [6.831, 1.205, 8.204], [0.796, 0.057, 11.342], [0.237, 0.528, 5.771], [6.647, 10.227, 7.583], [4.456, 2.57, 5.465], [3.451, 2.866, 6.721], [8.243, 7.621, 11.098], [1.895, 8.942, 5.628], [1.964, 4.49, 11.244], [9.952, 2.892, 6.592], [6.951, 3.549, 5.094], [3.434, 4.455, 7.003], [9.718, 8.455, 5.477], [8.378, 7.651, 6.012], [4.941, 3.35, 10.531], [1.636, 3.625, 9.917], [3.227, 8.516, 6.484], [9.293, 7.315, 12.337], [0.692, 5.281, 11.909], [1.907, 0.577, 12.416], [3.613, 6.975, 6.156], [6.919, 3.861, 12.449], [5.685, 5.686, 10.796], [6.135, 9.835, 6.086], [8.566, 6.362, 10.053], [0.512, 7.299, 8.922], [4.629, 4.762, 19.809], [0.296, 9.447, 7.683], [5.799, 5.492, 6.46], [7.58, 4.395, 13.869], [1.319, 9.555, 10.155], [1.526, 0.088, 24.376], [5.361, 8.842, 23.897], [1.372, 7.189, 22.259], [0.158, 0.091, 25.849], [4.005, 3.581, 21.889], [9.363, 1.837, 25.476], [1.525, 7.088, 24.375], [9.363, 8.836, 25.479], [6.571, 3.562, 22.253], [3.213, 6.876, 15.631], [6.419, 1.938, 20.274], [7.949, 9.677, 18.471], [5.406, 7.09, 25.855], [7.776, 7.25, 20.589], [8.218, 0.087, 25.904], [5.357, 5.272, 21.783], [2.638, 1.838, 24.092], [0.297, 5.34, 21.645], [9.39, 6.849, 21.717], [7.041, 5.309, 20.4], [0.158, 7.09, 25.849], [8.218, 3.588, 25.903], [4.11, 8.836, 25.48], [6.774, 7.088, 24.381], [2.095, 6.669, 18.132], [0.111, 5.343, 23.892], [2.35, 8.488, 16.338], [7.886, 1.838, 24.093], [3.297, 4.421, 15.139], [8.852, 9.14, 20.801], [2.763, 3.589, 20.222], [1.526, 3.588, 24.375], [4.811, 8.985, 21.874], [8.217, 7.087, 25.906], [5.406, 0.089, 25.854], [7.887, 5.339, 24.092], [10.457, 0.242, 19.633], [5.026, 1.834, 21.801], [7.888, 8.837, 24.093], [5.406, 3.589, 25.855], [4.11, 5.337, 25.481], [4.088, 6.937, 21.546], [1.374, 3.527, 22.188], [4.111, 1.836, 25.482], [7.372, 0.141, 20.333], [6.566, 7.036, 22.272], [0.111, 8.842, 23.892], [5.36, 5.342, 23.898], [9.426, 3.804, 21.644], [0.158, 3.589, 25.847], [2.965, 3.588, 25.903], [0.326, 8.138, 17.27], [4.347, 7.144, 18.844], [0.096, 1.893, 21.679], [6.467, 0.009, 22.16], [6.775, 0.087, 24.381], [3.947, 0.25, 22.173], [8.699, 1.426, 21.224], [3.622, 9.539, 15.163], [2.966, 0.087, 25.904], [7.74, 10.214, 16.371], [0.111, 1.842, 23.89], [2.639, 8.838, 24.089], [0.905, 0.076, 22.222], [9.362, 5.337, 25.477], [6.774, 3.588, 24.381], [5.359, 1.843, 23.897], [7.876, 3.343, 20.467], [9.05, 2.657, 18.883], [2.965, 7.087, 25.902], [0.117, 8.726, 21.79], [2.638, 5.338, 24.091], [9.113, 7.369, 18.903], [4.481, 1.305, 16.395], [4.769, 7.239, 13.395], [5.516, 0.048, 18.859], [5.762, 5.398, 18.441], [4.089, 1.68, 13.363], [4.636, 5.707, 14.531], [4.931, 5.436, 16.765], [9.896, 9.166, 18.67], [4.785, 0.252, 14.423], [1.04, 2.474, 19.881], [0.219, 1.625, 18.222], [6.236, 8.73, 20.329], [5.057, 9.709, 12.787], [2.757, 3.885, 18.131], [10.345, 6.139, 17.942], [4.568, 4.652, 12.943], [2.658, 5.144, 16.783], [1.976, 1.034, 17.734], [6.738, 7.033, 18.533], [10.233, 8.721, 13.927], [2.127, 5.493, 20.586], [2.739, 7.291, 20.029], [3.865, 0.855, 18.049], [1.089, 9.314, 14.96], [10.413, 5.235, 19.53], [7.861, 3.388, 15.084], [8.378, 3.256, 16.949], [0.912, 8.276, 19.92], [9.877, 0.067, 17.235], [3.383, 9.012, 20.419], [0.856, 5.27, 16.449], [8.925, 5.194, 17.167], [7.556, 1.571, 16.964], [6.898, 3.915, 18.207], [10.209, 2.687, 16.706], [6.572, 0.314, 14.827], [3.602, 9.378, 17.752], [0.36, 6.877, 14.055], [5.494, 8.662, 18.383], [3.838, 1.896, 19.711], [10.267, 9.786, 12.347]]}, "structure_after_r2SCAN": {"cell_angstrom": [10.5, 10.5, 31.0], "elements": "O O Si Si O O O O O Si O O O Si Si Si O O Si O Si O O Si O Si O Si O O O O O O O Si Si O Si O Si Si Si O O O Si Si O Si O O O O Si O O Si O O O O O O Si O O O O O Si O Hf O O O O Hf Hf Hf O O O O O Hf O Hf O Hf O O O O Hf Hf O O Hf O O O Hf Hf Hf O O O O Hf O O Hf O O Hf Hf O O O O O O O O Hf O Hf O O O O Hf O O O Hf Hf O Hf O O Hf O O O O O Ta O Ta O Ta Ta O Ta O O O Ta O Ta O O Ta O Ta Ta O O O Ta O O O O O O O O O O O Ta O O", "tags": "010111000101001111101011001110110110000000100001010000011011101101010011221212221111212121112222121211121222112221121122122111121112122122211212111111111111111111111111111111111111111111", "positions_angstrom": [[4.548, 9.423, 6.136], [9.798, 3.517, 9.207], [1.286, 8.733, 8.745], [0.543, 2.536, 9.569], [6.367, 8.472, 16.394], [3.534, 1.379, 10.662], [8.358, 1.677, 8.306], [8.595, 7.397, 7.6], [8.01, 4.345, 7.411], [4.472, 6.341, 10.129], [7.079, 8.586, 5.646], [0.211, 1.462, 10.73], [4.397, 6.359, 8.523], [4.321, 5.8, 7.026], [5.375, 8.153, 12.117], [3.067, 1.754, 12.181], [8.93, 8.652, 9.994], [9.298, 4.81, 13.303], [10.333, 5.884, 12.779], [0.946, 1.65, 8.288], [9.364, 7.386, 8.999], [2.76, 8.645, 8.057], [5.91, 1.167, 9.511], [5.802, 4.263, 11.455], [8.089, 6.135, 5.42], [7.242, 4.876, 6.067], [6.976, 7.958, 11.78], [4.534, 2.021, 9.596], [8.966, 8.768, 14.791], [6.336, 0.711, 5.164], [4.521, 7.832, 10.756], [3.2, 5.538, 10.74], [6.229, 2.314, 7.204], [6.819, 5.316, 14.25], [2.48, 3.272, 12.225], [0.662, 1.818, 6.677], [0.393, 9.435, 6.07], [3.767, 2.085, 8.138], [6.037, 2.273, 5.606], [2.039, 2.406, 6.102], [8.977, 3.139, 7.875], [6.831, 1.205, 8.204], [0.849, 0.084, 11.318], [0.237, 0.528, 5.771], [6.647, 10.227, 7.583], [4.456, 2.57, 5.465], [3.451, 2.866, 6.721], [8.339, 7.564, 11.085], [1.895, 8.942, 5.628], [2.104, 4.436, 11.161], [9.952, 2.892, 6.592], [6.951, 3.549, 5.094], [3.434, 4.455, 7.003], [9.718, 8.455, 5.477], [8.378, 7.651, 6.012], [5.083, 3.375, 10.304], [1.737, 3.584, 9.839], [3.227, 8.516, 6.484], [9.44, 7.217, 12.268], [0.817, 5.258, 11.695], [1.968, 0.58, 12.388], [3.613, 6.975, 6.156], [7.208, 3.776, 12.124], [5.873, 5.67, 10.644], [6.135, 9.835, 6.086], [8.622, 6.317, 10.022], [0.512, 7.299, 8.922], [4.942, 4.27, 19.462], [0.296, 9.447, 7.683], [5.799, 5.492, 6.46], [7.824, 4.216, 13.597], [1.363, 9.58, 10.13], [1.861, -0.371, 23.98], [5.696, 8.384, 23.5], [1.709, 6.773, 21.825], [0.492, -0.367, 25.452], [4.315, 3.138, 21.556], [9.698, 1.379, 25.08], [1.86, 6.629, 23.978], [9.698, 8.378, 25.082], [6.892, 3.117, 21.86], [3.467, 6.59, 15.443], [6.707, 1.512, 19.877], [8.218, 9.29, 18.135], [5.741, 6.632, 25.459], [8.074, 6.821, 20.206], [8.552, -0.371, 25.508], [5.654, 4.825, 21.406], [2.973, 1.379, 23.696], [0.586, 4.882, 21.264], [9.707, 6.418, 21.32], [7.337, 4.88, 20.013], [0.493, 6.632, 25.453], [8.552, 3.13, 25.507], [4.445, 8.378, 25.084], [7.109, 6.63, 23.985], [2.291, 6.255, 17.869], [0.445, 4.885, 23.495], [2.579, 8.229, 16.032], [8.221, 1.38, 23.696], [3.556, 4.174, 14.832], [9.151, 8.727, 20.42], [3.053, 3.16, 19.89], [1.86, 3.13, 23.979], [5.133, 8.523, 21.511], [8.552, 6.628, 25.509], [5.741, -0.369, 25.457], [8.221, 4.88, 23.696], [10.737, -0.119, 19.282], [5.331, 1.392, 21.43], [8.223, 8.379, 23.696], [5.741, 3.131, 25.459], [4.445, 4.879, 25.085], [4.386, 6.484, 21.198], [1.688, 3.058, 21.786], [4.446, 1.378, 25.086], [7.653, -0.281, 19.966], [6.88, 6.593, 21.884], [0.446, 8.384, 23.496], [5.695, 4.884, 23.501], [9.74, 3.356, 21.248], [0.492, 3.131, 25.451], [3.3, 3.13, 25.507], [0.592, 7.777, 16.919], [4.583, 6.641, 18.497], [0.4, 1.428, 21.257], [6.783, -0.437, 21.786], [7.11, -0.372, 23.985], [4.272, -0.216, 21.788], [8.98, 1.013, 20.835], [3.843, 9.306, 14.914], [3.3, -0.371, 25.507], [7.88, 9.844, 16.098], [0.445, 1.384, 23.494], [2.974, 8.38, 23.692], [1.215, -0.374, 21.828], [9.697, 4.879, 25.081], [7.109, 3.13, 23.985], [5.694, 1.385, 23.501], [8.174, 2.908, 20.086], [9.369, 2.293, 18.485], [3.3, 6.629, 25.506], [0.398, 8.292, 21.416], [2.973, 4.88, 23.694], [9.391, 7.0, 18.534], [4.766, 1.035, 16.178], [4.945, 7.104, 13.281], [5.769, -0.392, 18.522], [6.06, 4.965, 18.105], [4.212, 1.616, 13.304], [4.908, 5.5, 14.337], [5.249, 5.066, 16.419], [10.163, 8.81, 18.323], [4.942, 0.124, 14.265], [1.337, 2.068, 19.483], [0.496, 1.253, 17.822], [6.536, 8.292, 19.968], [5.107, 9.655, 12.579], [3.039, 3.482, 17.789], [10.6, 5.768, 17.585], [4.84, 4.476, 12.731], [2.903, 4.797, 16.492], [2.243, 0.587, 17.364], [7.003, 6.617, 18.195], [10.448, 8.588, 13.765], [2.415, 5.037, 20.228], [2.965, 6.87, 19.714], [4.117, 0.444, 17.782], [1.308, 9.213, 14.764], [10.669, 4.842, 19.157], [8.042, 3.084, 14.716], [8.668, 2.891, 16.546], [1.201, 7.924, 19.553], [10.113, -0.288, 16.907], [3.75, 8.556, 20.006], [1.12, 4.882, 16.096], [9.184, 4.825, 16.794], [7.829, 1.222, 16.618], [7.194, 3.5, 17.823], [10.477, 2.286, 16.275], [6.747, -0.014, 14.556], [3.828, 8.971, 17.472], [0.638, 6.758, 13.881], [5.692, 8.2, 18.086], [4.108, 1.441, 19.425], [10.329, 9.762, 12.273]]}, "run_times": ["melt and quench of 2 cells with the learned potential PET-MAD, 64 runs (186 atoms): 2,757 to 5,511 s each on 4 vCPUs (AMD EPYC, Intel Xeon).", "r²SCAN relaxation, 128 runs (186 atoms): 140 to 1,916 s each on 16 vCPUs (AMD EPYC, Intel Xeon).", "HSE06 single point, 4 runs (186 atoms): 699 to 1,373 s each on 16 vCPUs (AMD EPYC, Intel Xeon)."]}